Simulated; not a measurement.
{"formula": "MgZn2O3", "space_group": "P-3m1", "property": "band gap", "method": {"name": "HSE06, without phonons or spin–orbit coupling, but for the values that name the coupling", "program": "dft", "known_error": "In our tests on 31 oxides and halides of Zn, Cd, Ga, In, Ge, Sn or Sb, HSE06's gap was nearly always narrower than the measured one, by 0.55 eV on average."}, "caution": "The crystal's structure or ground state is in some doubt; see the notes after the results.", "values": {"band_gap_eV": 3.76, "gap_type": "direct", "valence_top_at": "Γ", "conduction_bottom_at": "Γ", "least_direct_gap_eV": 3.76, "band_gap_with_spin_orbit_eV": 3.75}, "measured": ["Measured on MgZn2O3 (alloy, P63mc): band gap 3.99 eV (film, optical transmission)."], "structure": {"cell": {"a": 3.006, "c": 7.342}, "sites": [["Mg", "1a", 0, 0, 0], ["Zn", "2d", "1/3", "2/3", 0.3317], ["O", "1b", 0, 0, 0.5], ["O", "2d", "1/3", "2/3", 0.8386]], "relaxed_in": "r²SCAN", "starting_structure": "a calculated one from the Alexandria database"}, "ground_state": {"method": "r²SCAN", "program": "dft", "energy_above_hull_meV_per_atom": 68, "band_gap_eV": 2.62, "magnetic_order": "none"}, "notes_on_the_results": {"notes": ["The gap with spin–orbit coupling is HSE06's, less the 0.01 eV that the coupling takes from the gap in r²SCAN on this structure.", "The remaining notes are on the crystal's structure and ground state.", "Another structure of this formula, one from Alexandria in space group Cc, lies 21 meV per atom below the crystal."]}, "run_times": {"this_property": ["HSE06 single point with band energies (6 atoms, 144 k-points, bands at 4 k-points): 9 s on 16 vCPUs (AMD EPYC).", "r²SCAN+SOC single point with band energies (6 atoms, 144 k-points, with a search for the band edges over many further k-points): 7 s on 16 vCPUs (AMD EPYC).", "Together these used 4.3 vCPU-minutes.", "Of these, the runs added for a study of the band edges with spin–orbit coupling (methods run: r²SCAN+SOC) used 1.9 vCPU-minutes.", "A calculation may also rest on runs that weren't added for it."]}}